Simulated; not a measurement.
{"step": "H in the O vacancy → the vacancy + H on a nearby anion, in a cell of charge +1", "site": "a vacancy of O", "place": "6.4 Å into the amorphous InGaZnO₄ from interface 1, amorphous InGaZnO₄ under amorphous SiO₂", "stack": "amorphous SiO₂ on amorphous InGaZnO₄", "series": ["the reactions of one O vacancy (at O231, a vacancy of O) in a stack of amorphous SiO₂ on amorphous InGaZnO₄, by the reagent", "the step H in the O vacancy → the vacancy + H on a nearby anion, in a cell of charge +1, at the O vacancy of amorphous InGaZnO₄ in a stack of amorphous SiO₂ on amorphous InGaZnO₄, by its depth at interface 1, amorphous InGaZnO₄ under amorphous SiO₂"], "model": "The clean cell has 245 atoms and is 11.0 × 11.0 Å in the plane. It repeats 14 Å of amorphous InGaZnO₄ and 12 Å of amorphous SiO₂, with no vacuum. The periodic stack has 14 Å of amorphous InGaZnO₄ and 12 Å of amorphous SiO₂, with two abrupt interfaces and no hydrogen. Both glasses were melted and quenched together, with walls to keep their cations from mixing, on the learned potential NEP89, and then annealed on the learned potential PET-MAD, while a restraint kept the layers from polarising along the normal. This one was chosen from 8 that r²SCAN relaxed, by their energies, gaps, built-in fields and odd coordinations. r²SCAN aged it by keeping whichever of 644 local disturbances lowered it, and relaxed its atoms and its period at a fixed area. The disorder of so small a cell leaves a built-in field of about 0.6 V/nm in the amorphous SiO₂, in r²SCAN. It is one model of many possible local structures.", "method": "Plane-wave PAW DFT in our DFT code, with waves that fade out about a cutoff of 510 eV and end at 561, the one k-point (¼, ¼, ¼) and 0.01 eV of Gaussian smearing. A model of springs sketched routes for this step, with its possible partners and the sides from which they meet. A learned potential followed those, and proposed 4 routes. The meta-GGA r²SCAN took a single point at each one's top, and relaxed the ends of the lowest 2, with all atoms free in a fixed lattice. It ran a climbing-image nudged elastic band of five inner images on 2 of them, and the one with about the lowest top is given, with a preference for the named bonds and for low ends. The screened hybrid HSE06 then relaxed that route's ends and band again. The values in the double range-separated hybrid HISS are single points on HSE06's structures. A charge's periodic images are removed by this study's own solution of Komsa and Pasquarello's model for layered dielectrics. A band edge is the bulk's in the same functional, lined up by the potential in its layer. Every functional's start, top and end were solved with a search for lower electronic states. This is one step at one site of one model, and another mechanism can be lower. The energies have no vibrations, tunnelling or temperature.", "known_errors": "Against 10 measured activation energies of H₂'s reaction with dangling bonds and of the H's loss, with zero-point terms, HSE06 was 0.35 eV off on average (16% of their size). That missed our marks, but beat predicting no change between like cases. The others' mean misses were: HISS 0.36 eV (17%), r²SCAN 0.39 eV (18%). At the Si and Ge of a channel, its barriers counted from H₂ in the gas were on average 0.33 eV too low (21%), and its energies to free an H atom 0.48 eV too high (18%). Some of the measured barriers count from H₂ dissolved in the oxide, which could move that first error by 0.1 eV (6%) either way. Those are all in Si, SiGe, SiC or SiO₂, and no other material's, passivant's or step's energy was checked. In 162 cases drawn at random, a wider search from another seed found a top over 0.1 eV lower in r²SCAN for 11, by up to 1.05 eV (65% of its barrier). In 124 cases, VASP's r²SCAN barrier on the same structures differed by 0.01 eV on average (0.9%).", "notes": ["The two paths differ in whether Zn44–O89 changes, so some of the functionals' spread may come from that."], "conventions": "The reaction energy is the end's less the start's. Each is this route's own local minimum, with the reactants or the products side by side, and their lowest form can lie well under it. Atoms keep their numbers in the clean stack, but for added ones and the site's own H, which follow those, and z runs across the layers. Each near atom is given in one periodic image, so a bond may cross the cell's edge. An IAO charge is an atom's charge in our DFT code's intrinsic atomic orbitals. This thin cell's gap is wider than the bulk's, so it can hold a carrier on atoms that it would leave in a thick layer.", "bonds_in_HSE06": {"broken": ["Ga16–H246", "In27–O225", "In27–H246"], "formed": ["Zn44–O89", "Zn45–O140", "O225–H246"]}, "barrier_eV": {"HSE06": 1.13, "HISS": 1.32, "r²SCAN": 1.09}, "reverse_barrier_eV": {"HSE06": 1.05, "HISS": 1.11, "r²SCAN": 0.92}, "reaction_energy_eV": {"HSE06": 0.09, "HISS": 0.21, "r²SCAN": 0.18}, "agreement_of_the_functionals": {"spread_of_the_barrier": "0.23 eV, or 20% of HSE06's barrier", "all_give_the_reaction_energy_one_sign": true}, "paths": {"HSE06": {"distance_along_it_angstrom": [0.0, 0.61, 1.24, 1.89, 2.39, 2.88, 3.42], "uncorrected_energy_eV": [0.0, 0.06, 0.38, 1.13, 0.39, 0.13, 0.08], "lengths_angstrom": {"Ga16–H246": [1.66, 1.66, 1.65, 1.89, 2.27, 2.53, 2.79], "In27–O225": [2.37, 2.64, 2.85, 2.8, 2.9, 3.1, 3.17], "In27–H246": [2.11, 2.05, 2.09, 2.17, 2.28, 2.34, 2.41], "Zn44–O89": [2.49, 2.38, 2.36, 2.33, 2.31, 2.24, 2.17], "Zn45–O140": [2.52, 2.36, 2.28, 2.23, 2.17, 2.12, 2.11], "O225–H246": [2.68, 2.6, 2.17, 1.42, 1.0, 0.97, 0.96]}}, "r²SCAN": {"distance_along_it_angstrom": [0.0, 0.58, 1.17, 1.85, 2.36, 2.82, 3.38], "uncorrected_energy_eV": [0.0, 0.06, 0.35, 1.08, 0.43, 0.22, 0.17], "lengths_angstrom": {"Ga16–H246": [1.66, 1.66, 1.64, 1.88, 2.27, 2.52, 2.81], "In27–O225": [2.39, 2.63, 2.83, 2.79, 2.91, 3.09, 3.17], "In27–H246": [2.09, 2.05, 2.1, 2.18, 2.29, 2.34, 2.41], "Zn45–O140": [2.45, 2.32, 2.26, 2.21, 2.15, 2.11, 2.1], "O225–H246": [2.67, 2.6, 2.19, 1.42, 1.0, 0.98, 0.97]}}}, "hydrogen's_vibrations_in_r²SCAN": {"moving_atoms_with_all_others_held": ["H246"], "harmonic_modes_per_cm": {"start": [644, 713, 1540], "top": ["1267i", 886, 1117], "end": [551, 844, 3562]}, "zero_point_energy_to_add_eV": {"barrier": {"H": -0.055, "D": -0.039}, "reverse_barrier": {"H": -0.183, "D": -0.13}, "reaction_energy": {"H": 0.128, "D": 0.09}}}, "rates": {"about": "Estimates as (kT/h) exp(−barrier/kT), with any zero-point term above, and with no entropy or tunnelling. They are for atoms that already lie as at that end, so the supply of a reactant isn't in them. A barrier under 0.15 eV has none, nor has a path with no top between its ends, or an end that is held or that lies over a dip. The isotope ratio is from the harmonic partition functions of the modes above. An error of 0.1 eV is a factor of 18 at 125 °C, and of 6 at 400 °C.", "forward at 125 °C": {"log10_per_second": {"HSE06": -0.7, "HISS": -3.1, "r²SCAN": -0.2}, "spread_in_decades": 2.9, "rate_over_that_with_D_for_every_moving_H": 1.8}, "forward at 400 °C": {"log10_per_second": {"HSE06": 5.1, "HISS": 3.7, "r²SCAN": 5.4}, "spread_in_decades": 1.7, "rate_over_that_with_D_for_every_moving_H": 1.6}, "reverse at 125 °C": {"log10_per_second": {"HSE06": 1.9, "HISS": 1.2, "r²SCAN": 3.6}, "spread_in_decades": 2.4, "rate_over_that_with_D_for_every_moving_H": 5.3}, "reverse at 400 °C": {"log10_per_second": {"HSE06": 6.7, "HISS": 6.2, "r²SCAN": 7.6}, "spread_in_decades": 1.4, "rate_over_that_with_D_for_every_moving_H": 2.8}}, "electrons_in_HSE06": {"gap of amorphous InGaZnO₄, eV": 2.62, "start": {"iao_charges": {"H246": -0.21, "Ga16": 0.88, "Zn48": 1.51, "In27": 1.14, "O225": -1.1}, "localised orbitals over the valence edge of amorphous InGaZnO₄": [{"eV": 4.37, "spin": "both", "filling": 0.0, "largest_shares": {"In27": 0.1, "H246": 0.06, "Ga16": 0.04, "O225": 0.03}}]}, "top": {"iao_charges": {"H246": 0.09, "Ga16": 0.68, "Zn48": 1.51, "In27": 1.06, "O225": -1.08}, "localised orbitals over the valence edge of amorphous InGaZnO₄": [{"eV": 0.75, "spin": "both", "filling": 1.0, "largest_shares": {"O225": 0.23, "H246": 0.21, "Ga16": 0.12, "O128": 0.06}}, {"eV": 4.35, "spin": "both", "filling": 0.0, "largest_shares": {"In27": 0.12, "Ga16": 0.06, "H246": 0.05, "O232": 0.03}}]}, "end": {"iao_charges": {"H246": 0.34, "Ga16": 0.62, "Zn48": 1.51, "In27": 0.8, "O225": -0.96}, "localised orbitals over the valence edge of amorphous InGaZnO₄": [{"eV": 0.84, "spin": "both", "filling": 1.0, "largest_shares": {"Ga16": 0.24, "In27": 0.18, "O128": 0.07, "H246": 0.06}}]}}, "ends_in_HSE06": {"start": [{"atom": "H246", "bonds_angstrom": {"Ga16": 1.662, "In27": 2.108}, "bond_angles_degrees": [161.9]}, {"atom": "Ga16", "bonds_angstrom": {"H246": 1.662, "O62": 1.83, "O128": 1.848, "O214": 1.853}, "bond_angles_degrees": [103.2, 104.0, 104.5, 106.1, 117.6, 119.6]}, {"atom": "Zn48", "bonds_angstrom": {"O214": 1.922, "O78": 1.926, "O125": 1.948, "O114": 2.132}, "bond_angles_degrees": [80.2, 105.7, 108.0, 110.7, 112.7, 135.0]}, {"atom": "In27", "bonds_angstrom": {"H246": 2.108, "O89": 2.119, "O192": 2.218, "O232": 2.245, "O121": 2.277, "O221": 2.343, "O225": 2.37}}, {"atom": "O225", "bonds_angstrom": {"Zn47": 1.994, "Zn45": 2.083, "In35": 2.173, "In27": 2.37}, "bond_angles_degrees": [94.3, 94.5, 107.4, 109.4, 109.5, 133.7]}], "end": [{"atom": "H246", "bonds_angstrom": {"O225": 0.962}}, {"atom": "Ga16", "bonds_angstrom": {"O128": 1.892, "O62": 1.907, "O214": 1.928}, "bond_angles_degrees": [96.0, 99.6, 107.2]}, {"atom": "Zn48", "bonds_angstrom": {"O214": 1.9, "O78": 1.927, "O125": 1.957, "O114": 2.135}, "bond_angles_degrees": [80.5, 103.8, 106.2, 108.3, 112.8, 138.1]}, {"atom": "In27", "bonds_angstrom": {"O192": 2.165, "O221": 2.211, "O89": 2.273, "O232": 2.29, "O121": 2.369}}, {"atom": "O225", "bonds_angstrom": {"H246": 0.962, "Zn47": 2.073, "Zn45": 2.128, "In35": 2.243}, "bond_angles_degrees": [94.9, 95.0, 110.2, 110.9, 122.7, 123.3]}]}, "near_atoms_in_HSE06_angstrom": {"start": {"H246": [0.97, -0.04, 0.89], "O225": [-0.79, 0.47, -1.06], "Ga16": [0.55, -1.53, 1.49], "In27": [0.86, 1.84, -0.06], "Zn45": [-1.94, -1.13, -0.38], "Zn47": [0.39, -0.15, -2.54], "O62": [-0.76, -2.46, 0.61], "O121": [-0.93, 2.39, 1.24], "O232": [1.51, 1.41, -2.16], "O237": [-2.79, -0.28, 1.19], "O128": [-0.13, -1.15, 3.16], "Ga4": [-2.56, 1.55, 1.27], "O125": [3.23, -0.61, -0.6], "O214": [2.17, -2.36, 1.84], "In35": [-2.0, 1.74, -2.35], "O74": [-2.83, 2.38, -0.48], "O106": [-1.9, -2.22, -2.08], "O221": [1.4, 2.7, 2.05], "O89": [0.2, 3.73, -0.76], "Zn48": [3.47, -1.06, 1.28], "O192": [3.01, 2.36, -0.06], "O187": [-0.99, 0.33, -3.88], "Zn44": [0.81, 2.99, -3.05], "Zn58": [3.3, 2.13, 1.96], "Zn51": [-2.42, -1.08, -3.67], "O140": [-4.42, -1.45, -0.67]}, "top, those over 0.1 Å from the start": {"H246": [0.0, 0.0, 0.0], "O225": [-0.91, 0.25, -1.06], "Ga16": [0.48, -1.33, 1.27], "In27": [1.04, 1.9, 0.09], "Zn45": [-2.15, -1.29, -0.39], "O232": [1.49, 1.37, -2.02], "O128": [-0.14, -1.01, 3.02], "O214": [2.08, -2.23, 1.76], "O106": [-1.93, -2.31, -2.16], "O192": [3.14, 2.4, -0.02], "Zn44": [0.81, 2.99, -2.9], "Zn58": [3.4, 2.2, 2.03]}, "end, those over 0.1 Å from the start": {"H246": [-0.82, 0.52, -0.46], "O225": [-1.16, 0.17, -1.29], "Ga16": [0.55, -1.17, 1.29], "In27": [1.15, 1.71, 0.24], "Zn45": [-2.25, -1.42, -0.37], "O62": [-0.74, -2.37, 0.56], "O232": [1.48, 1.3, -1.99], "O128": [-0.14, -1.0, 3.04], "O125": [3.41, -0.63, -0.58], "O214": [2.09, -2.22, 1.77], "In35": [-2.13, 1.78, -2.52], "O106": [-1.94, -2.36, -2.17], "O221": [1.51, 2.77, 2.15], "O89": [0.37, 3.62, -0.72], "O192": [3.2, 2.37, 0.01], "Zn44": [0.82, 2.98, -2.74], "Zn58": [3.43, 2.22, 2.09], "O140": [-4.33, -1.49, -0.7]}}, "other_routes_in_r²SCAN": ["Its top lies 0.03 eV under the given one's."], "run_times": ["r²SCAN relaxation in our DFT code (245 atoms): 102 s on 16 vCPUs (AMD EPYC).", "r²SCAN single point with a search for lower states in our DFT code, 4 runs (245 atoms): 122 to 166 s each on 16 vCPUs (AMD EPYC).", "sketches of the reaction's routes from a model of springs: 6 s on 2 vCPUs (AMD EPYC).", "searches for saddles and their ends with a learned potential, and not DFT (245 atoms): 41 s on one shared H100.", "r²SCAN single point in our DFT code, 4 runs (245 atoms): 38 to 48 s each on 16 vCPUs (AMD EPYC).", "r²SCAN relaxation of a reaction's end in our DFT code, 4 runs (245 atoms): 63 to 142 s each on 16 vCPUs (AMD EPYC).", "r²SCAN elastic band in our DFT code, 2 runs (245 atoms): 661 to 1,223 s each on 16 vCPUs (AMD EPYC, Intel Xeon).", "HSE06 relaxation in our DFT code (245 atoms): 22 s on one H200.", "HSE06 single point with a search for lower states in our DFT code, 4 runs (245 atoms): 34 to 41 s each on one H200.", "HSE06 relaxation of a reaction's end in our DFT code, 2 runs (245 atoms): 17 to 18 s each on one H200.", "HSE06 elastic band in our DFT code (245 atoms): 73 s on one H200.", "HISS single point with a search for lower states in our DFT code, 3 runs (245 atoms): 53 to 73 s each on one H200.", "HISS single point with a search for lower states in our DFT code (245 atoms): 52 s on one H100.", "r²SCAN displacements of hydrogen in our DFT code, 3 runs (245 atoms): 132 to 189 s each on 16 vCPUs (AMD EPYC)."]}